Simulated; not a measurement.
{"formula": "MoNi2", "space_group": "Immm", "property": "plasma frequency and Fermi velocity", "method": {"name": "r²SCAN", "program": "The DFT code and BoltzTraP2 26.3.1", "known_error": "In our tests on 28 metals, its plasma frequencies missed the measured ones by 13% in the median and were mostly too high, most of all in the magnets Fe and FeSn, at 1.7 and 2.6 times the measured."}, "notes": ["BoltzTraP2 interpolated the bands from 903 irreducible k-points. The sums over the Fermi surface are at 300 K, without spin–orbit coupling. The plasma frequency is Drude's, unscreened. All electrons are taken to have one mean free path λ, which isn't calculated. Correlations that make electrons heavier are left out."], "structure": {"cell": {"a": 2.597, "b": 3.635, "c": 7.64}, "sites": [["Mo", "2a", 0, 0, 0], ["Ni", "4i", 0, 0, 0.3305]], "relaxed_in": "r²SCAN", "starting_structure": "a calculated one from the Materials Project"}, "values": {"plasma_frequency_eV": 5.42, "rms_fermi_velocity_1e5_m_per_s": 4.43, "resistivity_times_mean_free_path_1e-16_ohm_m2": 8.28, "lowest_plasma_frequency_eV": 4.08, "highest_plasma_frequency_eV": 6.95, "resistivity_times_mean_free_path_along_best_axis_1e-16_ohm_m2": 5.61, "resistivity_times_mean_free_path_along_worst_axis_1e-16_ohm_m2": 12.9}, "ground_state": {"method": "r²SCAN", "program": "dft", "energy_above_hull_meV_per_atom": 6, "magnetic_order": "none"}, "notes_on_the_results": {"notes": ["The plasma frequency is 6.95 eV along a, 4.80 along b and 4.08 along c, with a root mean square of 5.42. On their own k-mesh, these sums have 0.69 states per eV and atom at the Fermi level.", "The resistivity times λ is 5.61 × 10⁻¹⁶ Ω m² along a, 9.37 along b and 12.9 along c, with a harmonic mean of 8.28."]}, "run_times": {"this_property": ["r²SCAN single point with band energies, 3 runs (3 atoms, 1,125 k-points): from 8 s (bands at 322 k-points) to 11 s (bands at 903 k-points) on 4 vCPUs (AMD EPYC), summing to 28 s.", "BoltzTraP2, band interpolation and Boltzmann transport, 2 runs (3 atoms): 10 s (4 bands, 322 irreducible k-points) and 12 s (5 bands, 903 irreducible k-points) on 4 vCPUs (AMD EPYC).", "Together these used 3.3 vCPU-minutes."]}}